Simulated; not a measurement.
{"property": "adsorption energy", "adsorbate": "Hf(OEt)4", "adsorbate_name": "tetraethoxohafnium", "adsorbate_formula": "C8H20HfO4", "surface": "bare β-Mo₂N(001)", "series": ["Adsorption of compounds of Hf on bare β-Mo₂N(001), changing the ligands"], "definition": "The energy of the slab with one adsorbate, less those of the relaxed clean slab and the free adsorbate, so that a negative one means binding. It has no zero-point, thermal or spin–orbit term.", "method": "Plane-wave PAW DFT, with a dipole correction and Gaussian smearing of 0.2 eV, extrapolated to none. r²SCAN+rVV10 relaxed the slabs at a cutoff of 570 eV with a shifted 2×2 mesh, and their energies are single points with a Γ-centred 3×3 mesh. rev-vdW-DF2 and vdW-DF2 each relaxed the lowest structure and its references again, with no search of its own (so a looser form may be lower in it) and with the slab scaled to its own lattice, at 510 eV (570 for vdW-DF2). The free adsorbate is in a box, at Γ with 0.01 eV of smearing, relaxed from a conformer that the learned potential OrbMol chose. The DFT code's cutoffs are the middle of a smooth edge, and its single points have its search for lower electronic states. The slab's runs have no spin, though r²SCAN+rVV10 would lower the clean one's free energy at this smearing by 0.04 eV by making it magnetic, which is probably an artefact.", "slab": "The slab was cut from the bulk crystal, with 4 atomic layers. The lowest 2 are held at the bulk's places. The best arrangements from annealing with the learned potential PET-MAD-S were at most 0.01 eV lower in DFT. Its cell has 64 Mo and 32 N, and one adsorbate on one side, which is 0.69 per nm².", "search": "The learned potential PET-MAD with D3 and another learned potential proposed poses from 240 starts and 48 further moves. DFT took a few steps in 10 trials, and went on to relax 3. The search was for the whole molecule, and didn't look for its reactions, whose products may lie much lower. Starts were put in contact, so a barrier may lie between the gas and a structure here.", "known_errors": "Against 5 measured energies of small molecules on RuO₂, IrO₂ and TiN, r²SCAN+rVV10 failed our check. It missed them by 0.47 eV on average (41% of their mean), mostly binding too strongly. The other methods' errors in the energies were 31% in rev-vdW-DF2, 17% in vdW-DF2 and 36% in RPBE. None of those adsorbates had Hf. Against the RPA on its own structures, on Cu, Ru, Mo and TiN, r²SCAN+rVV10 bound molecules more strongly by 0.42 eV on average (44%, in 38 cases), and atoms and radicals by 0.45 eV (12%, in 17). rev-vdW-DF2 did so by 21% and 13%. In 70 random cases, two searches that were at least as thorough as this one differed by over 0.05 eV in five (by up to 1.2 eV, or about 50%), and in a sixth only one of them found a minimum with the molecule whole. So a lower structure is missed in a few per cent or more. In 25 cases, 1.3 to 2 times the area moved the energy by 0.02 eV on average (1%), and 0.19 at most. On ten metallic faces two more held layers moved CO's and O's energies by 0.06 eV on average (2%), and by 0.13 at most.", "notes": ["The energies count from a single molecule, but its vapour can be largely dimers or larger clusters, from which it would bind less strongly.", "The energies here count from a higher, metastable form."], "adsorption_energy_eV": {"r²SCAN+rVV10": -4.58, "rev-vdW-DF2": -3.99, "vdW-DF2": -3.01}, "agreement": "The 3 functionals agree on the sign. They span 1.57 eV, or 34% of r²SCAN+rVV10's value.", "log10_of_the_desorption_rate_per_s": {"about": "Only an estimate, which takes the binding energy for the barrier. Its prefactor of 1e16 per second is assumed, and could be off by two or three powers of ten. Each 0.1 eV of error in the energy is about another, and r²SCAN+rVV10 mostly binds too strongly, so the true rate is probably higher, and may lie outside the range. A reaction may come first.", "150 °C": {"r²SCAN+rVV10": -39, "range_over_the_functionals": [-39, -20]}, "300 °C": {"r²SCAN+rVV10": -24, "range_over_the_functionals": [-24, -10]}}, "in_r²SCAN+rVV10": {"geometry": {"about": "A bond here is a distance within 0.4 Å of the sum of two covalent radii, or 0.3 Å with H.", "binding": "4 of its O are each bonded to 1 Mo of the surface.", "bonds_to_the_surface": {"adsorbate O (which had bonds to 1 C and 1 Hf) to surface Mo (which had 3 N among its neighbours)": {"ang": [2.16, 2.17], "bond_index_ICOBI": [0.37, 0.36]}, "adsorbate O (which had bonds to 1 C and 1 Hf) to surface Mo (which had 2 N among its neighbours)": {"ang": [2.17, 2.18], "bond_index_ICOBI": [0.35, 0.33]}}, "height_of_its_lowest_Hf_over_the_outermost_Mo_and_N_ang": 1.85, "its_most_changed_bonds_free_and_adsorbed_ang": {"Hf–O": [[1.918, 2.088], [1.922, 2.077], [1.915, 2.061], [1.922, 2.067]], "C–O": [[1.398, 1.418], [1.397, 1.417], [1.397, 1.416], [1.398, 1.411]], "C–H": [[1.091, 1.106], [1.097, 1.102], [1.091, 1.096], [1.092, 1.097]]}, "largest_move_in_the_slab_but_for_H_ang": {"N": 0.17}, "shortest_distance_to_its_periodic_images_ang": 4.9}, "parts_of_the_energy_eV": {"straining_the_slab": 0.52, "straining_the_adsorbate": 3.05, "between_its_periodic_images_without_the_slab": -0.01, "joining_the_two_in_those_shapes": -8.14}, "rVV10's_term_within_the_whole_eV": -1.34, "bader_charges_e": {"net_on_the_adsorbate's_atoms": -0.7, "at_its_closest_bonds_before_and_after": {"surface Mo (which had 3 N among its neighbours)": [0.94, 0.98], "adsorbate O (which had bonds to 1 C and 1 Hf)": [-1.28, -1.24], "surface Mo (which had 2 N among its neighbours)": [0.62, 0.78]}}, "dipole_of_the_free_adsorbate_debye": 0.96, "work_function_clean_and_covered_eV": [3.79, 2.72], "d_band_centre_of_the_clean_site_from_the_fermi_level_eV": {"Mo": -0.35}, "other_relaxed_structures": [{"binding": "4 of its O are each bonded to 1 Mo of the surface.", "closest_bonds": ["adsorbate O (which had bonds to 1 C and 1 Hf) to surface Mo (which had 3 N among its neighbours), 2.15 Å", "adsorbate O (which had bonds to 1 C and 1 Hf) to surface Mo (which had 2 N among its neighbours), 2.16 Å"], "energy_from_the_same_zero_eV": -4.53}, {"binding": "Its Hf is bonded to 1 N of the surface; 3 of its O are each bonded to 1 Mo of the surface.", "closest_bonds": ["adsorbate Hf (which had bonds to 4 O) to surface N (which had bonds to 5 Mo), 2.19 Å", "adsorbate O (which had bonds to 1 C and 1 Hf) to surface Mo (which had 3 N among its neighbours), 2.12 Å"], "energy_from_the_same_zero_eV": -4.33}], "structure": {"about": "In Å, from the slab's nearest atom, with z along the outward normal.", "cell_ang": [[12.014, 0.0, 0.0], [0.0, 12.014, 0.0], [0.0, 0.0, 30.0]], "adsorbate": ["Hf 1.50 -1.53 1.92", "C -0.80 -3.25 4.35", "C -1.17 -2.97 2.91", "O -0.01 -2.94 2.10", "H -1.69 -3.26 4.98", "H -0.29 -4.21 4.43", "H -0.13 -2.47 4.73", "H -1.84 -3.76 2.53", "H -1.70 -2.01 2.82", "C 5.21 0.18 2.94", "C 3.76 0.63 3.02", "O 2.93 -0.06 2.11", "H 5.71 0.68 2.09", "H 5.29 -0.90 2.84", "H 5.77 0.51 3.82", "H 3.69 1.71 2.83", "H 3.38 0.44 4.03", "C 4.65 -4.14 3.41", "C 3.19 -4.12 2.99", "O 2.92 -3.01 2.16", "H 5.29 -4.18 2.53", "H 4.90 -3.24 3.98", "H 4.86 -5.01 4.03", "H 2.53 -4.07 3.87", "H 2.94 -5.04 2.45", "C 0.03 0.71 4.43", "C -0.02 1.09 2.97", "O 0.03 -0.07 2.16", "H -0.81 0.06 4.69", "H 0.96 0.17 4.66", "H 0.00 1.59 5.07", "H -0.95 1.64 2.74", "H 0.82 1.75 2.71"], "nearest_atoms_of_the_slab": ["Mo 0.00 0.00 0.00", "Mo 2.93 -3.03 -0.01", "Mo -0.05 -3.00 -0.07", "Mo 2.99 -0.01 -0.08", "Mo 6.06 0.04 -0.06", "N 1.47 1.58 0.15", "N 7.51 1.54 0.26", "N -1.61 -1.50 0.13", "N 1.46 -4.61 0.16", "Mo 2.97 -6.05 -0.17", "N 4.55 -1.52 0.09", "Mo -3.12 -3.04 -0.07", "Mo 5.99 -3.00 -0.18", "N 7.46 -4.54 0.27", "Mo 5.95 -5.99 -0.06", "Mo 5.98 3.00 -0.17", "Mo -0.02 3.02 -0.17", "Mo 3.00 3.06 -0.07", "N 4.50 -7.51 0.27", "Mo -3.03 -6.01 -0.16", "Mo 1.47 -1.51 -1.79", "Mo -3.00 2.98 -0.06", "Mo -0.05 -6.08 -0.07", "N -1.56 4.50 0.27", "Mo -3.05 -0.01 -0.17"]}}, "as_the_other_functionals_relaxed_it": {"rev-vdW-DF2": {"lattice_longer_by_percent": 0.3, "bond_from_its_O_to_Mo_ang": 2.16}, "vdW-DF2": {"lattice_longer_by_percent": 2.9, "bond_from_its_O_to_Mo_ang": 2.22}}, "orbital_levels_from_the_vacuum_eV": {"about": "An empty level within 1.2 eV of the vacuum is left out.", "r²SCAN+rVV10": {"free_adsorbate": {"highest_filled": -6.16}}}, "runs_below": "They are those on the slab with its adsorbate, and any that ran out of memory. The references' had like inputs, and are left out with their warnings. The first steps were stopped after six on purpose, which the DFT code can call a failure.", "run_times": ["relaxations with a learned potential, and not DFT (129 atoms): 84 s on one shared H100.", "search for poses with the learned potential PET-MAD-S 1.6.0 and D3 (129 atoms): 1,645 s on 16 vCPUs (AMD EPYC).", "r²SCAN+rVV10 first steps from several poses in the DFT code, 3 runs (129 atoms): 1,282 to 3,145 s each on 8 vCPUs (AMD EPYC, Intel Xeon).", "r²SCAN+rVV10 relaxation, 3 runs (129 atoms): 1,560 to 1,894 s each on 8 vCPUs (AMD EPYC, Intel Xeon).", "r²SCAN+rVV10 single point, 3 runs (129 atoms): 449 to 961 s each on 16 vCPUs (AMD EPYC, Intel Xeon).", "rev-vdW-DF2 relaxation (129 atoms): 953 s on 8 vCPUs (AMD EPYC).", "rev-vdW-DF2 single point (129 atoms): 150 s on 16 vCPUs (AMD EPYC).", "run in the DFT code that needed more memory: 175 s on 8 vCPUs (AMD EPYC).", "vdW-DF2 relaxation (129 atoms): 515 s on 16 vCPUs (Intel Xeon).", "vdW-DF2 single point (129 atoms): 126 s on 16 vCPUs (AMD EPYC)."]}